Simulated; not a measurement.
{"formula": "Sr4Pd4Sn3", "space_group": "C2/c", "property": "Mössbauer parameters", "of": {"nucleus": "119Sn"}, "method": {"name": "r²SCAN", "program": "dft", "known_error": "In our tests its isomer shifts missed 27 measured ones by 0.12 mm/s on average, and its splittings were typically a quarter off, and too large for tin(II)."}, "notes": ["The parameters are for atoms at rest. Velocities are for the γ ray of 23.87 keV. The splitting has the sign of eQVzz, for the excited level's tabulated quadrupole moment Q of −132 mb (Stone, IAEA, INDC(NDS)-0833, 2021). A site's number counts its element's sites in the structure's order.", "The isomer shift is against CaSnO₃ or SnO₂, from the density at the nucleus by a straight line that is fitted to the measured shifts of 27 sites. How well it ranks similar crystals hasn't been tested.", "Spin–orbit coupling is left out, which can move the gradients at and beside Sn. In our tests it moved some heavy elements' by next to nothing, and Bi's in Bi₂Se₃ by over half."], "structure": {"cell": {"a": 22.812, "b": 6.285, "c": 8.569, "beta": 112.56}, "sites": [["Sr", "8f", 0.0655, 0.1485, 0.4602], ["Sr", "8f", 0.1713, 0.3851, 0.9276], ["Pd", "8f", 0.0622, 0.3703, 0.1002], ["Pd", "8f", 0.2195, 0.1452, 0.6076], ["Sn", "4e", 0, 0.6358, 0.25], ["Sn", "8f", 0.1727, 0.1255, 0.2691]], "relaxed_in": "r²SCAN", "starting_structure": "a guess, made by putting other elements into another crystal's structure, and relaxing or resizing it with learned potentials"}, "values": {"sites": {"Sn1": {"isomer_shift_mm_per_s": 1.76, "quadrupole_splitting_mm_per_s": -0.3, "Vzz_1e21_V_per_m2": 3.58, "asymmetry": 0.26, "Vzz_axis": "at 69° to its shortest bond (to Pd)"}, "Sn2": {"isomer_shift_mm_per_s": 1.79, "quadrupole_splitting_mm_per_s": 0.5, "Vzz_1e21_V_per_m2": -5.84, "asymmetry": 0.39, "Vzz_axis": "at 36° to its shortest bond (to Pd)"}}, "mean_isomer_shift_mm_per_s": 1.78}, "ground_state": {"method": "r²SCAN", "program": "dft", "energy_above_hull_meV_per_atom": 0, "magnetic_order": "none"}, "notes_on_the_results": {"notes": ["By Löwdin's projections, Sn1's valence shell holds 1.32 s and 3.03 p electrons, of which the p orbital along the axis of Vzz holds 0.99 electrons, and the two across it 1.02 each on average; Sn2's valence shell holds 1.30 s and 3.00 p electrons, of which the p orbital along the axis of Vzz holds 1.03 electrons, and the two across it 0.98 each on average. These counts move charge from anions to cations, so they compare only between sites with like neighbours, and to about 0.03 electron. In our tests an imbalance of under 0.2 electron followed the gradient poorly. In a few test crystals an s electron was worth about +3.6 mm/s of shift, and a p electron −0.4."]}, "run_times": {"this_property": ["r²SCAN single point with electric field gradients, 2 runs (22 atoms): 32 s (200 k-points) and 38 s (320 k-points) on 16 vCPUs (AMD EPYC).", "r²SCAN single point (22 atoms, 200 k-points): 45 s on 16 vCPUs (AMD EPYC).", "Together these used 31 vCPU-minutes."]}}